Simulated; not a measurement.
{"formula": "Ba3CoTa2O9", "space_group": "P-3m1", "property": "dielectric response", "method": {"name": "r²SCAN+U (U = 2.3 eV on Co) finite displacements for the vibrations and the Born charges, by forces and Berry phases, and HSE06 perturbation theory for the electronic permittivity, at 0 K, in its magnetic order and averaged over that order's domains", "program": "dft", "known_error": "In our tests of this method on magnetic insulators in which HSE06 gave a value, most of them with a U, the electronic permittivity was typically 5% from the measured one (12 crystals, whose mean errors reached 10%), and the static one typically 7% (15, many measured at room temperature, whose mean errors reached 21%)."}, "notes": ["The indices and the reflectance, at normal incidence, hold well below the gap and above the vibrations, and the polarisability is by Clausius and Mossotti's relation. A single permittivity is a mean over directions, and the single index and the reflectance follow from the mean electronic permittivity. The principal indices are listed lowest first, and the birefringence is their spread.", "Tensors have x along a and y in the plane of a and b, and a Born tensor is that of the atom at its site's listed position, with a row for each direction of the field. An element's sites are numbered in the structure's order.", "The listed frequencies are harmonic, at Γ and transverse, with each degenerate set given once. Stability away from Γ wasn't calculated.", "The values leave out spin–orbit coupling.", "The remaining notes are on the crystal's structure and ground state.", "In our tests on oxides, the gap in r²SCAN with a U missed measured ones by 0.5 eV on average, and was about as often too wide as too narrow.", "r²SCAN+U can choose the wrong magnetic order, or give one to a crystal that really has none."], "caution": "Some of these results are doubtful; see the notes after them.", "structure": {"cell": {"a": 5.781, "c": 7.12}, "sites": [["Ba", "1a", 0, 0, 0], ["Ba", "2d", "1/3", "2/3", 0.3386], ["Co", "1b", 0, 0, 0.5], ["Ta", "2d", "1/3", "2/3", 0.8245], ["O", "3e", 0.5, 0, 0], ["O", "6i", 0.1724, 0.8276, 0.6763]], "relaxed_in": "r²SCAN+U (U = 2.3 eV on Co)", "starting_structure": "a calculated one from the Materials Project"}, "values": {"static_permittivity": 28.3, "electronic_permittivity": 4.33, "ionic_permittivity": 24.0, "refractive_index": 2.08, "principal_refractive_indices": [2.071, 2.086, 2.086], "birefringence": 0.015, "reflectance_below_the_gap": 0.123, "electronic_polarisability_Å3_per_formula_unit": 25.9, "static_permittivity_tensor": [[29.7, 0, 0], [0, 29.7, 0], [0, 0, 25.6]], "electronic_permittivity_tensor": [[4.35, 0, 0], [0, 4.35, 0], [0, 0, 4.29]], "born_charges_e": [{"site": "Ba1", "mean": 2.76, "tensor": [[2.97, 0, 0], [0, 2.97, 0], [0, 0, 2.33]]}, {"site": "Ba2", "mean": 2.8, "tensor": [[2.71, 0, 0], [0, 2.71, 0], [0, 0, 2.99]]}, {"site": "Co", "mean": 2.7, "tensor": [[2.62, 0, 0], [0, 2.62, 0], [0, 0, 2.88]]}, {"site": "Ta", "mean": 6.68, "tensor": [[6.81, 0, 0], [0, 6.81, 0], [0, 0, 6.41]]}, {"site": "O1", "mean": -2.96, "tensor": [[-1.91, 0, 0], [0, -4.05, -1.62], [0, -1.45, -2.93]]}, {"site": "O2", "mean": -2.59, "tensor": [[-2.98, 0.64, -0.76], [0.64, -2.25, 0.44], [-0.82, 0.47, -2.54]]}], "infrared_active_frequencies_cm-1": [97, 109, 130, 131, 161, 197, 213, 223, 266, 277, 408, 428, 513, 555, 615, 813], "permittivity_that_each_adds": [0.06, 0.16, 1.96, 2.8, 0.43, 2.32, 11.4, 0.0, 1.22, 2.32, 0.0, 0.01, 0.47, 0.44, 0.36, 0.0], "other_optical_frequencies_cm-1": [98, 103, 155, 172, 178, 210, 256, 268, 373, 422, 557, 792], "highest_polar_longitudinal_frequency_cm-1": 813}, "measured": ["Measured: static permittivity 25 (perovskite, ceramic, microwave, 7 GHz).", "Measured: static permittivity 25 (perovskite, ceramic, at 7 GHz)."], "ground_state": {"method": "r²SCAN+U", "program": "dft", "energy_above_hull_meV_per_atom": 0, "magnetic_order": "antiferromagnetic", "kind_of_order_is_decided_in_this_method": false}, "notes_on_the_results": {"notes": ["Those differ slightly, which adds to the error of any difference between the runs, and can by itself fail a check.", "Perturbation theory here doesn't take r²SCAN with spin, so the electronic permittivity is HSE06's, on the same structure. The field's k-mesh was a little too coarse. So HSE06's response is corrected by half of the change that PBEsol+U shows from that mesh to a converged one, since HSE06's electronic permittivity changed by about that share in our tests. Uncorrected, the mean electronic permittivity is 4.28.", "Of the 24.0 that the ions add to the mean permittivity, 11.4 comes from the vibration at 213 cm⁻¹ (kinetic energy 80% O and 16% Ta), 2.80 from that at 131 cm⁻¹ (63% Ba, 18% Ta and 11% O) and 2.32 from that at 277 cm⁻¹ (58% O and 32% Ta). The lowest vibration that adds 0.1 or more is at 109 cm⁻¹ (89% Ba), and adds 0.16. The polar vibrations' mean frequency, weighted by what each adds and taken over inverse squares, is 188 cm⁻¹.", "The lowest optical vibration's kinetic energy is 89% Ba, and the highest one's 100% O.", "The structure's symmetry forbids piezoelectricity.", "A comparison in PBEsol, with a U of 3.32 eV on Co, on the crystal relaxed again, gave no result. One of its runs stopped before its end. That relaxation, and any run in PBEsol with phonons or Berry phases, count in this record's times, but not in its values.", "The remaining notes are on the crystal's structure and ground state.", "The magnetic order is undecided, since the lowest states are too close to rank with confidence.", "The gap depends on the order: in r²SCAN+U and on the same k-points, another state, with a net moment of 3.0 μB per formula unit, has a gap that is 0.31 eV narrower."]}, "run_times": {"this_property": ["r²SCAN+U finite-difference Γ-point phonons with their ground state (30 atoms, 24 k-points, spin-polarised): 19 min on 16 vCPUs (Intel Xeon).", "r²SCAN+U single point with Berry-phase polarisation, 28 runs (30 atoms, 48 k-points, spin-polarised): 18 s to 2.0 min each on 16 vCPUs, summing to 30 min.", "HSE06 single point (30 atoms, 8 k-points, spin-polarised): 5.5 min on 16 vCPUs (Intel Xeon).", "HSE06 DFPT permittivity and Born charges with their ground state (30 atoms, 8 k-points, spin-polarised): 18 min on 32 vCPUs (AMD EPYC).", "PBEsol+U single point, 2 runs (30 atoms, 24 k-points, spin-polarised): 26 to 31 s each on 4 vCPUs (AMD EPYC).", "PBEsol+U single point, 2 runs (30 atoms, 96 k-points, spin-polarised): 21 to 35 s each on 16 vCPUs.", "PBEsol+U search for the lowest filling of the orbitals (30 atoms, 8 k-points, spin-polarised, light settings): 1.8 min on 4 vCPUs (AMD EPYC).", "PBEsol+U single point with band energies, 4 runs (30 atoms, 96 k-points, spin-polarised): from 29 s (bands at 26 k-points) to 76 s (bands at 73 k-points) on 16 vCPUs, summing to 3.0 min.", "PBEsol+U DFPT permittivity and Born charges with their ground state (30 atoms, 8 k-points, spin-polarised): 2.5 min on 16 vCPUs (Intel Xeon).", "PBEsol+U DFPT permittivity and Born charges with their ground state (30 atoms, 36 k-points, further k-points of its own for the field's response, spin-polarised): 4.1 min on 16 vCPUs (Intel Xeon).", "PBEsol+U relaxation (30 atoms, 24 k-points, spin-polarised, 6 steps): 19 s on 16 vCPUs (AMD EPYC).", "PBEsol+U DFPT Γ-point phonons, permittivity and Born charges with their ground state, unfinished (30 atoms, 36 k-points, spin-polarised): 75 min on 16 vCPUs (Intel Xeon).", "Together these used 47 vCPU-hours."]}}